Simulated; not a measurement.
{"formula": "K2Mn3Cl8", "space_group": "R-3m", "property": "band gap", "method": {"name": "HSE06, without phonons or spin–orbit coupling", "program": "dft"}, "notes": ["The least direct gap is taken within one spin.", "Excitations within a partly filled d shell can absorb light far below this gap.", "The remaining notes are on the crystal's structure and ground state.", "r²SCAN+U+rVV10 can choose the wrong magnetic order, or give one to a crystal that really has none."], "caution": "The crystal's structure or ground state is in some doubt; see the notes after the results.", "structure": {"cell": {"a": 7.518, "c": 21.273}, "sites": [["K", "6c", 0, 0, 0.3407], ["Mn", "9d", 0.5, 0, 0.5], ["Cl", "6c", 0, 0, 0.0991], ["Cl", "18h", 0.1581, 0.8419, 0.232]], "relaxed_in": "r²SCAN+U+rVV10 (U = 1.7 eV on Mn)", "starting_structure": "a calculated one, made by putting other elements into a structure from the Materials Project or the Crystallography Open Database and relaxing it with the learned potential PET-OMat"}, "values": {"band_gap_eV": 4.9, "gap_type": "between opposite spins", "valence_top_at": "Γ", "conduction_bottom_at": "Γ", "least_direct_gap_eV": 4.99, "least_direct_gap_at": "Γ", "sizes_of_the_largest_moments_within_atomic_spheres_μB": {"Mn": 4.51}}, "ground_state": {"method": "r²SCAN+U+rVV10", "program": "dft", "energy_above_hull_meV_per_atom": 29, "band_gap_eV": 4.11, "magnetic_order": "ferromagnetic", "kind_of_order_is_decided_in_this_method": false}, "notes_on_the_results": {"notes": ["The valence top is in the majority spin, and the conduction bottom in the other.", "The remaining notes are on the crystal's structure and ground state.", "The magnetic order is undecided, since the lowest states are too close to rank with confidence."], "on_the_method": {"known_error": "We have no test on such salts of divalent manganese, and in our tests on ten ionic halides without moments, to which it gave 4 to 6 eV, HSE06 was 1.1 to 2.6 eV narrower than the measured band gap."}}, "run_times": {"this_property": ["HSE06 single point with band energies (13 atoms, 16 k-points, bands at 2 k-points, spin-polarised): 24 s on 16 vCPUs (Intel Xeon)."]}}